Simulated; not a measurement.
{"material": "P6₃/mmc AuSn(10-11) on Pm-3m TiTc(100)", "family": "joints between two conductors", "design": {"substrate": "TiTc", "film": "AuSn", "fit": 1}, "method": "One abrupt interface between two stoichiometric slabs in vacuum, at 0 K, with the film strained to the substrate. Indices are on the axes of each space group's standard setting. Each crystal was relaxed beforehand in r²SCAN+rVV10 in VASP. The learned potential PET-MAD ranked its faces and endings, and with D3 chose the arrangement, and but for magnetic metals and some other magnets set the film's thinning and inner displacements and each slab's far face, which DFT holds as they are. r²SCAN+rVV10 in our DFT code (PAW, 480 eV, dipole correction) relaxed up to 6 Å on each side of the interface, and the same atoms of each slab alone, for up to three pairs of endings. The values are those of the pair with the highest work of separation less the cost of its two cuts, which is the potential's less what the bare slabs gain in DFT.", "check_against_measurements": {"summary": "The works were compared with published values for 30 pairs. The 6 pairs of solid elements, whose values rest on estimated surface energies, were 0.27 J/m² off (root mean square), but the 24 of a metal on a carbide, nitride or boride, mostly measured as liquid drops and then raised by 28% (the median by which the solid metals' calculated surface energies exceed their liquids' measured surface tensions), were 1.3 J/m² too high on average, and their differences hardly beat predicting none (1.15 against 1.26 J/m²). The work functions of 41 faces, nearly all of elements, were 0.31 eV off, and 0.11 eV too low on average. Works between other compounds, and the distance, are unchecked. About a fifth of the library was added after this comparison: most of its magnets, ordered alloys and semimetals, every crystal of over 24 atoms, and those with Pr, Nd or a noble gas.", "properties": {"work of separation": {"bar": "missed, with an error in a change of 1.18 J/m², against a bar of 0.45 and 1.44 for predicting no change", "least_change_taken_as_resolved": "1.45 J/m²"}, "contact potential": {"bar": "missed, with an error in a change of 0.41 eV, against a bar of 0.30 and 0.82 for predicting no change", "least_change_taken_as_resolved": "0.45 eV"}}}, "warnings": ["Nothing tests how far the two crystals would react in time, or whether this interface could be grown. Other faces, endings or oxygen contents can give very different values."], "substrate": {"formula": "TiTc", "space_group": "Pm-3m", "lattice_lengths_A": [3.088, 3.088, 3.088], "face": "(100)", "cells_in_the_ending": 1, "outer_planes_before_relaxing": "Tc, Ti at 1.5 Å", "on_the_relaxed_bare_face": "each element's outermost atom lies at a depth of 0.0 Å for Tc and 1.5 Å for Ti", "bare_work_function_eV": 4.27}, "film": {"formula": "AuSn", "space_group": "P6_3/mmc", "lattice_lengths_A": [4.334, 4.334, 5.586], "face": "(10-11)", "cells_in_the_ending": 1, "outer_planes_before_relaxing": "AuSn, Sn at 0.5 Å, Au at 1.8 Å", "on_the_relaxed_bare_face": "each element's outermost atom lies at a depth of 0.0 Å for Sn and 0.4 Å for Au", "note": "The lattice lengths are the unstrained crystal's, and the bare levels the strained film's.", "bare_work_function_eV": 4.37}, "fit": "1 cell of AuSn(10-11) on 3 of TiTc(100), with [1-210] along [011], in 28.6 Å² and 40 atoms; the film is strained by +0.8% and −2.7% in the plane and +1.5% along its normal", "values": {"work_of_separation_J_per_m2": 3.82, "shortest_distance_across_A": 2.69, "contact_potential_eV": 0.1}, "standard_errors": {}, "definitions": {"work_of_separation_J_per_m2": "The energy to part the interface into two relaxed slabs, with the film still strained.", "shortest_distance_across_A": "The shortest distance between an atom of the substrate and one of the film.", "contact_potential_eV": "The film's work function less the substrate's, on the bare faces that join."}, "search": ["the learned potential PET-MAD, with D3's dispersion, relaxed 32 placings of 4 pairs of endings, and has a work of separation of 3.84 J/m² for this one", "TiTc ends, before relaxing and in one cell of its face, in Tc, Ti at 1.5 Å", "AuSn ends, before relaxing and in one cell of its face, in AuSn, Sn at 0.5 Å, Au at 1.8 Å"], "other_endings": ["in the same DFT with AuSn ending in Au, AuSn at 1.4 Å, Sn at 1.8 Å, which ranks 0.43 J/m² behind: contact potential +0.38 eV and work of separation 3.39 J/m², with a bare work function of 4.65 eV for AuSn and Sn–Tc nearest across (its joined cell's furthest atom, of Sn, moved 1.55 Å; less sure, for a rearranged joined cell)", "in the same DFT with TiTc ending in Ti, Tc at 1.5 Å, which ranks 1.00 J/m² behind: contact potential +1.01 eV and work of separation 3.09 J/m², with a bare work function of 3.36 eV for TiTc and Au–Ti nearest across (its joined cell's furthest atom, of Sn, moved 0.46 Å)"], "bonding": "shortest distance across 2.69 Å (Sn–Tc, the film's atom first); contacts within 1.17 times their covalent radii and 0.7 Å of both atoms' shortest: Sn–Tc 28.0 per nm² at 2.69–2.93 Å, Au–Tc 14.0 per nm² at 2.75–2.94 Å, Sn–Ti 7.0 per nm² at 3.14–3.28 Å, Au–Ti 3.5 per nm² at 3.38 Å", "structure": {"cell_A": [[3.088, 3.088, 0.0], [-6.176, 3.088, 0.0], [0.0, 0.0, 36.0]], "symbols": "Ti Tc Ti Tc Ti Tc Ti Tc Ti Tc Ti Tc Ti Tc Ti Tc Ti Tc Ti Tc Ti Tc Ti Tc Au Sn Au Sn Au Sn Au Sn Au Sn Au Sn Au Sn Au Sn", "substrate_atoms": 24, "positions_from_the_learned_potential_A": [[-3.08, 3.09, 6.57], [-1.54, 4.63, 7.86], [-3.08, 3.09, 9.49], [-1.54, 4.63, 10.99], [-3.09, 3.09, 12.53], [-1.54, 4.63, 14.09], [-3.09, 3.09, 15.62], [-1.55, 4.64, 17.03], [-6.17, 3.09, 6.57], [-4.63, 4.63, 7.86], [-6.17, 3.09, 9.49], [-4.63, 4.63, 10.99], [-0.0, 0.0, 12.54], [1.54, 1.55, 14.09], [-0.02, 0.01, 15.63], [-4.61, 4.61, 17.12], [0.01, 3.09, 6.57], [-1.54, 1.54, 7.86], [0.0, 3.09, 9.49], [-1.54, 1.54, 10.99], [0.0, 3.09, 12.54], [-1.54, 1.54, 14.08], [0.01, 3.08, 15.62], [-1.56, 1.55, 17.14], [-0.92, 0.9, 29.43], [-2.28, 5.36, 28.51], [-2.66, 2.65, 28.2], [0.12, 2.95, 27.93], [-4.29, 4.27, 26.63], [-2.56, 2.55, 25.25], [0.25, 2.84, 25.07], [-0.03, 0.02, 24.84], [-1.38, 4.46, 23.49], [0.42, 2.66, 22.24], [-2.94, 6.03, 21.82], [-3.27, 3.27, 21.74], [-1.54, 1.54, 20.49], [-2.97, 6.06, 18.84], [-3.17, 3.17, 18.93], [-0.05, 3.14, 18.73]], "relaxed_positions_A": [[-3.08, 3.09, 6.57], [-1.54, 4.63, 7.86], [-3.08, 3.09, 9.49], [-1.54, 4.63, 10.99], [-3.08, 3.09, 12.53], [-1.55, 4.64, 14.08], [-3.08, 3.08, 15.6], [-1.56, 4.65, 17.06], [-6.17, 3.09, 6.57], [-4.63, 4.63, 7.86], [-6.17, 3.09, 9.49], [-4.63, 4.63, 10.99], [0.0, -0.0, 12.55], [1.55, 1.55, 14.08], [-0.0, 0.01, 15.61], [-4.6, 4.61, 17.13], [0.01, 3.09, 6.57], [-1.54, 1.54, 7.86], [0.0, 3.09, 9.49], [-1.54, 1.54, 10.99], [0.0, 3.09, 12.55], [-1.54, 1.55, 14.08], [-0.0, 3.09, 15.62], [-1.53, 1.53, 17.13], [-0.94, 0.87, 29.51], [-2.29, 5.32, 28.59], [-2.68, 2.62, 28.28], [0.11, 2.92, 28.01], [-4.3, 4.24, 26.71], [-2.58, 2.52, 25.33], [0.23, 2.8, 25.15], [-0.04, -0.01, 24.92], [-1.4, 4.43, 23.57], [0.43, 2.65, 22.31], [-2.95, 6.04, 21.91], [-3.29, 3.26, 21.82], [-1.54, 1.54, 20.54], [-2.96, 6.06, 18.89], [-3.16, 3.16, 18.98], [-0.08, 3.16, 18.75]], "largest_force_eV_per_A": 0.043}, "run_times": ["structure search with the learned potential PET-MAD and D3 (40 atoms): 131 s on 16 vCPUs (AMD EPYC).", "r²SCAN+rVV10 relaxation of a slab in our DFT code, 7 runs (16 to 40 atoms): 46 to 228 s each on 16 vCPUs (AMD EPYC).", "r²SCAN+rVV10 single point of a slab in our DFT code, 7 runs (16 to 40 atoms): 23 to 135 s each on 16 vCPUs (AMD EPYC, Intel Xeon)."]}